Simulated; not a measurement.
{"molecule": "Ru(EtCp)", "what": "How (ethylcyclopentadienyl)ruthenium ionises, takes up an electron and breaks into ions, in the gas", "formula": "C7H9Ru", "ligands": {"EtCp": "ethylcyclopentadienyl"}, "about": "Each species is calculated as one molecule in vacuum, in its lowest form found. Molecules are chosen to fill series, and some have never been made.", "series": ["The ions of M(EtCp), in the gas", "The ions of RuX, in the gas", "The ions of Ru(EtCp)(CO)ₙ, in the gas", "Ions by the loss of EtCp from M(EtCp), in the gas", "Ions by the loss of X from RuX, in the gas", "Ions by the loss of EtCp from Ru(EtCp)(CO)ₙ, in the gas"], "method": {"program": "PySCF 2.15.1, with density fitting. Our own code converges most of its orbitals, by direct minimisation, moves the atoms, and does some of its sums in a faster order.", "structures": "Relaxed in ωB97X-D3(BJ) and def2-TZVP (def2-SVP on C and H past 12 atoms), with core potentials beyond Kr, and with diffuse s and p functions for an anion. Differences of its forces gave the harmonic vibrations. Hirshfeld's charges and spins rest on spherical, spin-restricted Hartree–Fock atoms in their ground configurations, with fractional fillings.", "search": "A neutral's shapes, conformers and spins were searched with the learned potential OrbMol-v2, and then with DFT. Each ion was relaxed in its likely spins, first in def2-SVP, from the neutral's structure, from forms that the potential proposed and, with up to 8 atoms, from stretched and bent ones. It's the lowest form that any start reached, even if its bonds changed. Other isomers weren't searched for, and may lie lower.", "energies": "Differences of single points on those structures, with all electrons and scalar relativity (X2C), in x2c-TZVPPall with diffuse s, p and d functions (on H, x2c-TZVPall with a diffuse s). Each electronic state is the lowest found in ωB97X-D3(BJ), and the other methods start from it. Open shells are unrestricted, and so is a singlet where that was found to lower it. The main method is ωB97M-V, whose VV10 term is added after convergence, and B2GP-PLYP is a double hybrid. Each species has the spin that is lowest in ωB97M-V, unless all three other functionals put another lower. PBE0, and r²SCAN more so, tend to spread a hole or an extra electron too widely, which makes such ions too stable. An anion counts only if it holds its electron, in ωB97M-V and at its own structure, since the energy of one that doesn't depends on the basis.", "CCSD(T)": "On BHandHLYP's determinant of the same state, in x2c-QZVPPall with diffuse s to f functions (on H, x2c-TZVPPall with diffuse s and p). The empty orbitals are cut to the natural ones with fillings over about 10⁻⁴, and MP2 adds the rest. The valence is correlated, with the outer core of groups 1 to 12 and the filled d shell of groups 13 and 14. It isn't extrapolated to a complete basis.", "shared_terms": "Every method's value includes the same spin–orbit shift, from two-component X2C with Boettger's screening, in a split-valence basis, with 30% exact and 70% non-collinear Slater exchange, whose spin part is scaled where a transition metal's spin would otherwise change. In tests that scaling itself lowered a state by up to 0.14 eV (2% of an ionisation energy), and which states had it isn't recorded. The shift can also miss much of a degenerate level's lowering, which matters most in small radicals of heavy metals. Adiabatic values and thresholds are for 0 K, with the same unscaled zero-point energies. Vertical ones have none. An affinity is positive where the anion lies below the neutral.", "neutrals_whose_search_was_refined_in_PBE0-D3(BJ)_in_dft": ["Ru(EtCp)", "EtCp"]}, "checks_against_measurements": ["On 24 measured vertical ionisation energies of transition metals' compounds (d⁰ and d¹⁰ halides and oxides, metallocenes and two carbonyls), ωB97M-V is off by a mean of 0.22 eV (2.3%), which passes the limit of 5% that was set beforehand, as do its trends. Its mean signed error is -0.7%, and its largest is 0.64 eV. Its differences between related molecules are 32% off, and 27 of the 30 that are clearly not zero have the right sign. The other methods' mean errors are PBE0-D3(BJ) 3.5% on 24, r²SCAN-D4 4.2% on 24, B2GP-PLYP-D3(BJ) 4.2% on 24, CCSD(T) 1.6% on 16.", "On 23 measured adiabatic ionisation energies of transition metals' compounds (small oxides, carbonyls, Cp compounds and three monofluorides), ωB97M-V is off by a mean of 0.22 eV (2.9%), which passes the limit of 5% that was set beforehand, as do its trends. It had no case like this one, so this counts as unchecked.", "On 36 measured adiabatic electron affinities of transition metals' compounds (mostly oxides and carbonyls, with only two halides), ωB97M-V is off by a mean of 0.20 eV (9.8%), which passes the limit of 12% that was set beforehand, as do its trends. It had no case like this one, so this counts as unchecked.", "On 14 measured vertical detachment energies (two thirds of them of metal halides' closed-shell anions), ωB97M-V is off by a mean of 0.13 eV (2.7%), but that is too few to judge. It gave no value for 1 more. Its mean signed error is -2.0%, and its largest is 0.22 eV. Its differences between related molecules are 17% off, and 5 of the 5 that are clearly not zero have the right sign. The other methods' mean errors are PBE0-D3(BJ) 11.1% on 14, r²SCAN-D4 15.0% on 14, B2GP-PLYP-D3(BJ) 5.4% on 14, CCSD(T) 1.2% on 14.", "On 16 measured thresholds of dissociative ionisation (of halomethanes, three hydrides and three carbonyls), ωB97M-V is off by a mean of 0.25 eV (2.1%), which passes the limit of 3% that was set beforehand, as do its trends. It had no case like this one, so this counts as unchecked.", "Vertical affinities and the other thresholds have no check of their own."], "check_of_the_search": "120 of these molecules, of up to 25 atoms, were drawn at random and calculated again from other starts, with twice the search. Of 63 main-group ones, 59 kept their ionisation energies and adiabatic affinity within 0.05 eV (about 0.5% of an ionisation energy), and in 1 a value changed by over 0.2 eV or only one search found the ion. Of 57 with a transition metal, 54 kept their ionisation energies and adiabatic affinity within 0.05 eV (about 0.5% of an ionisation energy), and in none a value changed by over 0.2 eV or only one search found the ion.", "check_in_a_second_code": "Psi4 1.11 repeated ωB97M-V's single points for 56 small molecules drawn at random, from its own first guess and with no search for the electronic state. Of 99 adiabatic ionisation energies and affinities, 88 agree within 0.02 eV (about 0.2% of an ionisation energy, or 1% of an affinity), and 9 differ by over 0.1 eV. In 8 of those Psi4's total energies are the higher, as they would be if it stopped in a higher state. The median difference is 0.3 meV. ", "doubts": ["One determinant may give only part of the spin–orbit lowering of the free Ru, so thresholds that produce it may be too high.", "One determinant may give only part of the spin–orbit lowering of the free Ru⁺, so thresholds that produce it may be too high.", "One determinant may give only part of the spin–orbit lowering of the free Ru⁻, so thresholds that produce it may be too high.", "Some of these results are doubtful; see the notes after them."], "ionisation": {"vertical_ionisation_energy": {"eV": {"ωB97M-V": 5.55, "PBE0-D3(BJ)": 5.57, "r²SCAN-D4": 5.56, "B2GP-PLYP-D3(BJ)": 5.43, "CCSD(T)": 5.48}, "agreement": "They agree on its sign, and span 0.14 eV (3% of ωB97M-V's).", "of_which_eV": {"spin–orbit": 0.01}}, "adiabatic_ionisation_energy": {"eV": {"ωB97M-V": 5.52, "PBE0-D3(BJ)": 5.5, "r²SCAN-D4": 5.51, "B2GP-PLYP-D3(BJ)": 5.38, "CCSD(T)": 5.46}, "agreement": "They agree on its sign, and span 0.14 eV (3% of ωB97M-V's).", "of_which_eV": {"zero-point": 0.08, "spin–orbit": 0.01}}, "the_ion's_relaxation_from_the_neutral's_structure_in_ωB97M-V_eV": -0.11, "the_orbital_that_is_emptied_in_ωB97M-V": {"percent_on": {"Ru 4d": 60, "C 2p": 35, "beyond the free atoms' filled and partly filled shells": 5}, "rms_radius_Å": 1.7, "without_that_electron_it_is_a": "singlet"}}, "attachment": {"vertical_electron_affinity": {"eV": {"ωB97M-V": 0.33, "PBE0-D3(BJ)": 0.47, "r²SCAN-D4": 0.61, "B2GP-PLYP-D3(BJ)": 0.48, "CCSD(T)": 0.61}, "agreement": "They agree on its sign, and span 0.28 eV (85% of ωB97M-V's).", "of_which_eV": {"spin–orbit": 0.01}}, "adiabatic_electron_affinity": {"eV": {"ωB97M-V": 0.38, "PBE0-D3(BJ)": 0.52, "r²SCAN-D4": 0.66, "B2GP-PLYP-D3(BJ)": 0.5, "CCSD(T)": 0.65}, "agreement": "They agree on its sign, and span 0.28 eV (74% of ωB97M-V's).", "of_which_eV": {"zero-point": 0.03, "spin–orbit": 0.01}}, "anion's_vertical_detachment_energy": {"eV": {"ωB97M-V": 0.35, "PBE0-D3(BJ)": 0.5, "r²SCAN-D4": 0.64, "B2GP-PLYP-D3(BJ)": 0.49, "CCSD(T)": 0.63}, "agreement": "They agree on its sign, and span 0.29 eV (83% of ωB97M-V's).", "of_which_eV": {"spin–orbit": 0.01}}, "the_ion's_relaxation_from_the_neutral's_structure_in_ωB97M-V_eV": -0.01, "the_extra_electron's_orbital_in_the_relaxed_anion_in_ωB97M-V": {"percent_on": {"Ru 5s": 78, "beyond the free atoms' filled and partly filled shells": 16}, "rms_radius_Å": 2.8, "without_that_electron_it_is_a": "doublet"}}, "breaking": {"a_threshold_is": "The least energy that an electron has to bring, for two parts at rest in their lowest forms. An ion can appear later than that, since no barrier or rate of breaking is calculated, and attachment happens only at the molecule's resonances, which aren't calculated either. A negative threshold means that the step gives out energy. To break a bond into neutrals or an ion pair, an electron usually has to excite the molecule first, which can take several eV more than the energy given. Only the breaks that are listed were calculated, and another, such as one within a ligand or the loss of H2 or HX, may need less.", "breaks": [{"parts": [{"species": "Ru", "name": "ruthenium atom", "spins": {"Ru": "quintet", "Ru⁺": "quartet", "Ru⁻": "quartet"}, "in_ωB97M-V_eV": {"adiabatic ionisation energy": 6.88, "adiabatic electron affinity": 0.95}}, {"species": "EtCp", "name": "ethylcyclopentadienyl radical", "spins": {"EtCp": "doublet", "EtCp⁺": "triplet", "EtCp⁻": "singlet"}, "in_ωB97M-V_eV": {"adiabatic ionisation energy": 7.92, "adiabatic electron affinity": 1.67}}], "thresholds": [{"bond dissociation energy at 0 K": "Ru(EtCp) → Ru + EtCp", "eV": {"ωB97M-V": 3.28, "PBE0-D3(BJ)": 3.04, "r²SCAN-D4": 3.09, "B2GP-PLYP-D3(BJ)": 3.44, "CCSD(T)": 3.43}, "agreement": "They agree on its sign, and span 0.40 eV (12% of ωB97M-V's).", "of_which_eV": {"zero-point": -0.07, "spin–orbit": -0.01}}, {"dissociative ionisation": "e⁻ + Ru(EtCp) → Ru⁺ + EtCp + 2 e⁻", "eV": {"ωB97M-V": 10.16, "PBE0-D3(BJ)": 10.35, "r²SCAN-D4": 10.6, "B2GP-PLYP-D3(BJ)": 10.59, "CCSD(T)": 10.64}, "agreement": "They agree on its sign, and span 0.48 eV (5% of ωB97M-V's).", "of_which_eV": {"zero-point": -0.07, "spin–orbit": -0.16}, "dissociation_energy_of_Ru(EtCp)⁺_into_these_in_ωB97M-V_eV": 4.63}, {"dissociative ionisation": "e⁻ + Ru(EtCp) → Ru + EtCp⁺ + 2 e⁻", "eV": {"ωB97M-V": 11.2, "PBE0-D3(BJ)": 10.86, "r²SCAN-D4": 10.85, "B2GP-PLYP-D3(BJ)": 11.25, "CCSD(T)": 11.44}, "agreement": "They agree on its sign, and span 0.59 eV (5% of ωB97M-V's).", "of_which_eV": {"zero-point": -0.05, "spin–orbit": -0.01}, "dissociation_energy_of_Ru(EtCp)⁺_into_these_in_ωB97M-V_eV": 5.68}, {"dissociative attachment": "e⁻ + Ru(EtCp) → Ru⁻ + EtCp", "eV": {"ωB97M-V": 2.33, "PBE0-D3(BJ)": 2.27, "r²SCAN-D4": 2.25, "B2GP-PLYP-D3(BJ)": 2.58, "CCSD(T)": 2.4}, "agreement": "They agree on its sign, and span 0.33 eV (14% of ωB97M-V's).", "of_which_eV": {"zero-point": -0.07, "spin–orbit": -0.02}, "dissociation_energy_of_Ru(EtCp)⁻_into_these_in_ωB97M-V_eV": 2.71}, {"dissociative attachment": "e⁻ + Ru(EtCp) → Ru + EtCp⁻", "eV": {"ωB97M-V": 1.61, "PBE0-D3(BJ)": 1.43, "r²SCAN-D4": 1.51, "B2GP-PLYP-D3(BJ)": 1.71, "CCSD(T)": 1.7}, "agreement": "They agree on its sign, and span 0.28 eV (17% of ωB97M-V's).", "of_which_eV": {"zero-point": -0.1, "spin–orbit": -0.01}, "dissociation_energy_of_Ru(EtCp)⁻_into_these_in_ωB97M-V_eV": 1.99}, {"ion pair": "e⁻ + Ru(EtCp) → Ru⁺ + EtCp⁻ + e⁻", "eV": {"ωB97M-V": 8.49, "PBE0-D3(BJ)": 8.74, "r²SCAN-D4": 9.03, "B2GP-PLYP-D3(BJ)": 8.86, "CCSD(T)": 8.91}, "agreement": "They agree on its sign, and span 0.54 eV (6% of ωB97M-V's).", "of_which_eV": {"zero-point": -0.1, "spin–orbit": -0.16}}]}], "notes": ["In ωB97M-V the lowest dissociative ionisation here is e⁻ + Ru(EtCp) → Ru⁺ + EtCp + 2 e⁻, at 10.16 eV. It's the lowest in the other methods too.", "In ωB97M-V the lowest dissociative attachment here is e⁻ + Ru(EtCp) → Ru + EtCp⁻, at 1.61 eV. It's the lowest in the other methods too."]}, "structures": [{"species": "Ru(EtCp)", "spin": "doublet", "⟨S²⟩_in_ωB97M-V": 0.76, "spins_relaxed": ["doublet", "quartet"], "electronic_energies_of_other_low_spins_over_this_one_eV": {"quartet": {"ωB97M-V": 0.29, "PBE0-D3(BJ)": 0.32, "r²SCAN-D4": 0.35, "B2GP-PLYP-D3(BJ)": 0.52}}, "in_ωB97X-D3(BJ)": {"parts": [{"part": "Ru", "count": 1, "Hirshfeld_charge_e": 0.23, "Hirshfeld_spin": 0.87}, {"part": "EtCp", "count": 1, "distances_Å": {"Ru–C": [2.087, 2.125, 2.125, 2.168, 2.168]}, "Hirshfeld_charge_e": -0.23, "Hirshfeld_spin": 0.13}], "zero_point_energy_eV": 3.801, "atoms_Å": "Ru 0.000 0.000 0.000; C -1.253 1.603 0.748; C -1.114 1.622 -0.694; C -2.252 1.576 -1.677; C -2.836 2.965 -1.953; C 0.270 1.890 -1.028; C 1.001 1.864 0.194; C 0.060 1.688 1.291; H -2.189 1.522 1.301; H -1.895 1.125 -2.619; H -3.038 0.910 -1.286; H -2.067 3.639 -2.365; H -3.215 3.422 -1.025; H -3.668 2.915 -2.674; H 0.667 2.060 -2.028; H 2.077 2.007 0.304; H 0.322 1.679 2.349"}}, {"species": "Ru(EtCp)⁺", "spin": "singlet", "spins_relaxed": ["singlet", "triplet", "quintet"], "starts_relaxed": {"by the learned potential": 30, "by DFT": 5}, "in_ωB97X-D3(BJ)": {"parts": [{"part": "Ru", "count": 1, "Hirshfeld_charge_e": 0.6}, {"part": "EtCp", "count": 1, "distances_Å": {"Ru–C": [2.085, 2.088, 2.091, 2.092, 2.095]}, "Hirshfeld_charge_e": 0.4}], "zero_point_energy_eV": 3.882, "atoms_Å": "Ru 0.000 0.000 0.000; C 1.373 1.561 -0.195; C 0.501 1.812 0.923; C 0.910 1.930 2.362; C 0.000 1.151 3.313; C -0.842 1.864 0.405; C -0.794 1.649 -1.012; C 0.578 1.459 -1.384; H 2.456 1.436 -0.136; H 1.953 1.589 2.459; H 0.910 3.002 2.625; H -0.013 0.075 3.066; H -1.036 1.522 3.290; H 0.358 1.240 4.348; H -1.749 2.010 0.993; H -1.653 1.606 -1.684; H 0.947 1.248 -2.389"}}, {"species": "Ru(EtCp)⁻", "spin": "triplet", "⟨S²⟩_in_ωB97M-V": 2.01, "spins_relaxed": ["singlet", "triplet", "quintet"], "electronic_energies_of_other_low_spins_over_this_one_eV": {"quintet": {"ωB97M-V": -0.06, "PBE0-D3(BJ)": 0.01, "r²SCAN-D4": 0.02, "B2GP-PLYP-D3(BJ)": 0.19}, "singlet": {"ωB97M-V": 0.18, "PBE0-D3(BJ)": 0.23, "r²SCAN-D4": 0.28, "B2GP-PLYP-D3(BJ)": 0.25, "note": "This is a mixture of spins (⟨S²⟩ is 1.00 in ωB97M-V), so the pure singlet's gap may differ much. It's probably about twice as large."}}, "starts_relaxed": {"by the learned potential": 54, "by DFT": 7}, "in_ωB97X-D3(BJ)": {"parts": [{"part": "Ru", "count": 1, "Hirshfeld_charge_e": -0.36, "Hirshfeld_spin": 1.75}, {"part": "EtCp", "count": 1, "distances_Å": {"Ru–C": [2.1, 2.13, 2.154, 2.172, 2.188]}, "Hirshfeld_charge_e": -0.64, "Hirshfeld_spin": 0.25}], "zero_point_energy_eV": 3.768, "atoms_Å": "Ru 0.000 0.000 0.000; C 0.327 0.569 2.087; C 0.136 1.706 1.217; C -0.918 2.774 1.355; C -2.249 2.261 1.904; C 1.238 1.763 0.277; C 2.019 0.589 0.466; C 1.438 -0.162 1.563; H -0.283 0.294 2.947; H -1.079 3.223 0.360; H -0.535 3.584 2.006; H -2.623 1.436 1.278; H -2.137 1.875 2.930; H -3.008 3.062 1.927; H 1.408 2.553 -0.456; H 2.906 0.302 -0.101; H 1.827 -1.104 1.955"}}], "notes_on_the_results": {"doubts": ["ωB97M-V is 0.49 eV from CCSD(T) for e⁻ + Ru(EtCp) → Ru⁺ + EtCp + 2 e⁻ (and over 0.35 eV for 1 more threshold), so the main value is unsure.", "CCSD(T) is unsure, since its triples move it by 0.89 eV for e⁻ + Ru(EtCp) → Ru⁺ + EtCp + 2 e⁻ (and over 0.6 eV for 4 more thresholds).", "The methods disagree on the spin of Ru(EtCp)⁻: the quintet is lower in ωB97M-V, by up to 0.06 eV. The relaxed Ru(EtCp)⁻ is taken as the triplet in every method.", "The methods disagree on the spin of EtCp⁺: the singlet is lower in ωB97M-V, by up to 0.08 eV. The relaxed EtCp⁺ is taken as the triplet in every method."]}, "run_times": ["ωB97X-D3(BJ) relaxations of a neutral species, with its vibrations, and its single points in four functionals and with spin–orbit coupling, and its ions at that structure, its Hartree–Fock orbitals and its dipole in small fields, in PySCF, 2 runs (16 to 17 atoms): 939 to 1,880 s each on 8 vCPUs (AMD EPYC).", "CCSD(T) in a quadruple-zeta basis, in PySCF, 6 runs (17 atoms): 980 to 13,162 s each on 32 vCPUs (AMD EPYC).", "search over the ions' shapes, conformers and spins, with the learned potential OrbMol-v2, 2 runs (16 to 17 atoms): 91 to 136 s each on 4 vCPUs (AMD EPYC).", "ωB97X-D3(BJ) relaxations of a cation, with its vibrations, and its single points in four functionals and with spin–orbit coupling, in PySCF, 2 runs (16 to 17 atoms): 622 to 676 s each on 8 vCPUs (AMD EPYC).", "ωB97X-D3(BJ) relaxations of an anion, with its vibrations, and its single points in four functionals and with spin–orbit coupling, in PySCF, 2 runs (16 to 17 atoms): 391 to 2,402 s each on 8 vCPUs (AMD EPYC, Intel Xeon).", "ωB97X-D3(BJ) relaxations of a neutral species, with its vibrations, and its single points in four functionals and with spin–orbit coupling, and its ions at that structure, its Hartree–Fock orbitals and its dipole in small fields, in PySCF (1 atoms): 232 s on 4 vCPUs (AMD EPYC).", "CCSD(T) in a quadruple-zeta basis, in PySCF, 3 runs (1 atoms): 30 to 47 s each on 4 vCPUs (AMD EPYC).", "ωB97X-D3(BJ) relaxations of a cation, with its vibrations, and its single points in four functionals and with spin–orbit coupling, in PySCF (1 atoms): 106 s on 4 vCPUs (AMD EPYC).", "ωB97X-D3(BJ) relaxations of an anion, with its vibrations, and its single points in four functionals and with spin–orbit coupling, in PySCF (1 atoms): 84 s on 4 vCPUs (AMD EPYC).", "CCSD(T) in a quadruple-zeta basis, in PySCF, 6 runs (16 atoms): 254 to 2,076 s each on 16 vCPUs (AMD EPYC, Intel Xeon)."]}